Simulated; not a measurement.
{"material": "amorphous Si₇₆La₂₄ oxynitride with 18% N", "nominal_atomic_percent": {"La": 8.81, "N": 11.39, "O": 51.91, "Si": 27.89}, "how_its_cells_were_made": "The learned potential PET-MAD-S 1.6 cooled 6 melts of about 99 atoms (starting temperature 3800 to 4300 K) at 83 to 96 K/ps, with its pressure corrected to DFT's, to 45% of their starting temperature, and then to 300 K in a few ps. VASP, in r²SCAN+rVV10 without spin, then relaxed each glass's atoms and volume at 0 K. Springs kept the hot anions from pairing. So fast a quench leaves more disorder than a real glass has, and the composition may really crystallise or unmix.", "cell": "Number 4 of 6. One cell's values scatter about the glass's.", "atoms_in_the_cell": {"La": 9, "N": 11, "O": 51, "Si": 27}, "structure": {"method": "A learned potential's quench, last relaxed in r²SCAN+rVV10 by our DFT code.", "cubic_cell_side_angstrom": 10.959, "positions_angstrom": {"La": [[0.12, 6.02, 4.36], [3.08, 5.42, 1.49], [8.5, 8.86, 10.5], [6.42, 7.22, 3.43], [8.5, 2.15, 9.75], [3.77, 1.79, 0.71], [1.18, 10.93, 5.09], [9.41, 3.63, 1.89], [2.56, 10.12, 9.37]], "N": [[5.64, 8.33, 5.49], [8.98, 3.84, 4.77], [9.52, 4.59, 10.26], [2.3, 6.66, 5.55], [6.54, 4.33, 6.14], [4.84, 1.95, 6.46], [3.05, 9.39, 5.47], [3.96, 8.11, 7.78], [7.48, 6.71, 10.39], [6.19, 8.51, 0.98], [7.24, 3.95, 0.39]], "O": [[8.47, 9.14, 6.19], [4.29, 6.16, 3.59], [8.6, 7.13, 4.41], [3.95, 4.44, 5.6], [5.16, 10.95, 4.62], [1.71, 0.84, 10.91], [7.43, 4.55, 8.67], [1.27, 3.63, 8.69], [4.23, 3.59, 8.04], [2.24, 4.67, 3.81], [7.89, 0.21, 0.12], [2.5, 8.02, 10.09], [8.41, 10.33, 2.62], [2.86, 5.78, 8.65], [2.25, 1.68, 7.44], [3.92, 10.23, 0.63], [6.6, 9.09, 7.98], [10.47, 7.07, 10.85], [10.24, 2.02, 0.27], [0.24, 3.16, 6.34], [9.79, 5.94, 2.25], [10.53, 1.58, 8.39], [10.88, 10.95, 1.78], [7.93, 1.95, 2.12], [10.11, 1.19, 4.98], [5.9, 6.49, 7.6], [4.13, 1.07, 9.15], [2.35, 1.8, 4.09], [8.3, 6.45, 6.93], [10.72, 9.45, 3.97], [10.1, 8.83, 8.51], [0.2, 3.33, 3.73], [5.95, 0.15, 1.88], [4.67, 9.07, 3.07], [2.02, 3.2, 1.8], [9.88, 8.55, 1.66], [6.64, 2.21, 4.57], [1.52, 8.24, 7.54], [6.94, 4.5, 3.21], [10.44, 7.49, 6.22], [10.88, 6.27, 8.47], [5.72, 5.89, 1.39], [3.36, 3.88, 10.52], [10.58, 10.6, 10.09], [6.98, 0.38, 6.46], [8.66, 10.8, 8.27], [1.23, 5.24, 10.58], [4.83, 3.53, 1.89], [4.7, 6.77, 10.22], [0.62, 10.57, 7.41], [1.14, 6.91, 2.2]], "Si": [[0.04, 7.7, 7.75], [6.21, 4.29, 1.68], [10.35, 10.66, 8.42], [8.83, 7.59, 5.9], [2.31, 4.53, 9.51], [7.33, 3.69, 4.68], [5.12, 9.7, 1.56], [3.85, 1.97, 7.86], [6.02, 7.04, 0.18], [3.5, 7.16, 9.18], [5.55, 8.03, 7.15], [10.21, 2.76, 5.05], [4.96, 3.67, 6.53], [9.98, 9.87, 2.65], [4.56, 9.44, 4.72], [7.09, 5.44, 7.33], [10.65, 7.1, 1.52], [10.73, 5.69, 9.99], [7.89, 5.09, 10.22], [2.74, 8.04, 6.43], [0.8, 2.46, 7.7], [7.56, 0.47, 1.72], [1.81, 3.09, 3.38], [0.17, 0.69, 0.33], [3.3, 5.62, 4.73], [7.63, 10.08, 7.17], [5.9, 1.1, 5.48]]}}, "density": {"method": "The volume that VASP's r²SCAN+rVV10 gave after the learned potential's quench.", "known_error": "It was 4% from the measured density (root mean square) in 45 oxide glasses and dense films.", "g_per_cm3": 3.76}, "thermal_conductivity": {"method": "Calculated by the harmonic theory of Allen and Feldman, in r²SCAN+rVV10 without spin, by our plane-wave PAW DFT code. That relaxed the cell's atoms again at its volume, to 0.003 eV/Å, and found its force constants by perturbation theory, at 500 eV and Γ. They were interpolated to 4×4×4 wavevectors, with the long-ranged forces of the Born charges. A mode's diffusivity sums its couplings to the others by the heat flux, and we gave that sum's delta function a Gaussian's standard deviation of 1.4 meV, which is four spacings of the lower half of the modes. The modes have Bose–Einstein statistics, and the structure is frozen at every temperature. Anharmonicity, the long free paths of sound waves, any electrons' heat and a film's interfaces are left out.", "known_error": "It usually reads low, and it failed its check on films. For about 55 bulk oxide glasses at room temperature, it gave a median 0.8 of the measured value, and 0.65 to 1.1 for eight in ten. About a quarter of those were measured as diffusivities, which we multiplied by our own heat capacities. For 19 oxide and nitride films the median was 0.8 too, but that range was 0.5 to 1.6, and it predicted the changes between one laboratory's films no better than assuming none. In–Zn and In–Ga–Zn oxides read 0.45 to 0.75, and no oxide of Hf or Zr could be checked. Other temperatures are nearly unchecked, and the cold values can be much lower still, as Si₃N₄'s was at 100 K.", "at_300_k_w_per_m_k": 0.762, "along_x_y_and_z_at_300_k_w_per_m_k": [0.787, 0.786, 0.712], "by_temperature_w_per_m_k": {"100 K": 0.355, "150 K": 0.508, "200 K": 0.619, "250 K": 0.701, "300 K": 0.762, "400 K": 0.844, "500 K": 0.894, "600 K": 0.927}}, "dielectric_response": {"method": "Perturbation theory in r²SCAN+rVV10 by our DFT code, on a shifted 2×2×2 mesh, with the ions' part from the harmonic modes at Γ. One soft mode can dominate that part in a cell.", "known_error": "These weren't themselves checked against measurements. In 356 oxide cells both constants were a median 2% above those of a method in VASP, whose static constant erred by about 25% against measured oxides. That one was 1.6 to 1.8 times too high for five of nine films with much La or Zr, and only 0.4 to 0.6 of the four highest measured constants, those of Nb₂O₅, SrTa₂O₆, LaLuO₃ and a bismuth borate.", "electronic_dielectric_constant": 3.13, "static_dielectric_constant": 9.67, "mean_born_charges_e": {"La": 3.96, "N": -2.3, "O": -1.94, "Si": 3.28}}, "run_times": ["r²SCAN+rVV10 relaxation, perturbation theory with a field and Allen–Feldman sums in our DFT code (98 atoms): 306 s on 16 vCPUs (AMD EPYC)."]}